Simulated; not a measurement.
{"property": "XPS core-level shifts at a defect", "host": "silicon", "formula": "Si", "space_group": "Fd-3m", "defect": "C on a site of Si next to Sb on a site of Si", "symbol": "C_Si–Sb_Si(-1)", "charge": -1, "series": ["Core-level shifts of C in silicon", "Core-level shifts of Sb in silicon", "Core-level shifts of the host's atoms around a guest on a site of Si next to Sb on a site of Si in silicon"], "method": "Every value is calculated by DFT, and not measured, in the plane-wave PAW program VASP 6.6.1. The cell has 216 sites, on a lattice from r²SCAN in our DFT code, with one mean-value k-point, a cutoff of 410 eV and the PAW files C, Sb_d_GW and Si_GW. The start is the lowest state of this charge in an earlier search of many sites, shapes and spins, in r²SCAN and HSE06. Its relaxation is in the meta-GGA r²SCAN, as a closed shell. That state's bonds, charges and core levels are used to choose at most three atoms, within 5.5 Å of the defect. On that structure, r²SCAN, the screened hybrid HSE06 and the GGA PBEsol give each one's binding energy as the difference of two total energies (ΔSCF), without and with a whole core hole. Its electron leaves the cell, the valence electrons relax, and the atoms and the other core electrons are held. The hole has no spin, and there is no spin–orbit coupling. Such an energy holds a constant of the PAW file, so only its shift is given, from a reference in the same supercell. Our own code aligns each cell with the perfect one by its far atoms' core levels, and takes out the potential of a charged defect's images, as Kumagai and Oba's point charges (Phys. Rev. B 89, 195205) in the crystal's calculated static permittivity. The warm-ups start from neutral atoms' density, which in a charged cell draws a harmless warning from VASP's mixer (BRMIX).", "definitions": "A positive shift is to a higher binding energy. It's that between two peaks of one sample, with one Fermi level, in the limit of few defects. A defect that moves the Fermi level also moves all the peaks together, which isn't counted. A charged defect's own potential is counted, with no screening by free carriers or by a nearby defect of the other sign. The initial-state part is from the Kohn–Sham core level in the ground state, and the screening part is the rest, which is negative where the electrons screen the hole better than at the reference. The final state is the one that an SCF with a closed shell reached, and there are no satellites, widths or intensities. Few atoms lie beside a dilute defect, so a shift doesn't show that its peak could be seen. A small v is a vacancy.", "lab_check": "This method missed its lab check, whose mark was a mean miss of 25%. On 36 shifts of a host's atom with one or two known bonds changed, r²SCAN's mean miss was 0.63 eV, or 56% of the measured shifts' mean size (59% in HSE06 and 52% in PBEsol). Of the 34 that were measured at 0.3 eV or more, it gave 33 the right sign and 1 almost no shift, but it gave the smaller shift of Si–H in silicon the wrong sign. All are lines of O, C, Si, Ge or As, so no metal's line was checked, and none was measured at a lone defect in a bulk crystal. They are of the same bond at a surface, at an interface or in a film, where its strain, screening and charge differ. Our shift was too large in 13 of the 14 where our defect was charged (mostly O–H), and too small in 15 of the 22 where it was neutral. On 6 shifts between two forms of a guest, mostly in heavily doped or implanted samples, r²SCAN's mean miss was 2.55 eV (89%), with every sign right. Most of that miss is from two shifts in SiO₂ between forms of opposite charge, which it made about 2.5 times too large.", "known_error": "In our tests in r²SCAN, a cell about twice as large moved 35 shifts at 16 charged defects by a mean 0.02 eV (1.5% of their mean size) and at most 0.08, and 12 shifts at 6 neutral ones by a mean 0.04 eV (6%) and at most 0.15, at a deep defect in silicon. A cutoff of 600 eV with harder PAW files for the light elements moved 20 shifts by a mean 0.01 eV (0.7%). Like atoms' core levels in the perfect cells differ by up to 0.04 eV, and mostly by under 0.01, so a shift of under 0.1 eV means little. Searching 61 defects again, with three times the random moves, found a lower state at 7 of their 183 stable charges (4%).", "notes": ["With one k-point, atoms that should be alike beside a deep defect in silicon can differ in their places and shifts, and the most shifted of them is the one given. ", "In our tests on a few gas molecules, the frozen core of this PAW file for Si made Si 2p shifts about 10% larger than all-electron ΔSCF's in PySCF with bonds to F or Cl, and about 20% with bonds to O."], "lines": [{"line": "C 1s", "atom": "C1", "which": "the defect's own C", "neighbours_in_r²SCAN": "3 Si at 1.87 to 1.89 Å", "against": "the line of C_Si(0) in the same crystal", "shift_eV": {"r²SCAN": -2.11, "HSE06": -2.24, "PBEsol": -1.86}, "agreement_between_methods": "The three methods agree on the sign. They span 0.38 eV, or 18% of their mean size.", "parts_in_r²SCAN_eV": {"initial_state": -1.73, "screening": -0.38}, "alignment_and_images_included_in_r²SCAN_eV": -0.18, "reference_sites_in_r²SCAN": [{"neighbours": "4 Si at 2.01 to 2.02 Å"}]}, {"line": "Sb 3d", "atom": "Sb2", "which": "the defect's own Sb", "neighbours_in_r²SCAN": "3 Si at 2.56 to 2.57 Å and 1 C at 2.94 Å", "against": "the line of Sb_Si(+1) in the same crystal", "shift_eV": {"r²SCAN": -1.46, "HSE06": -1.49, "PBEsol": -1.3}, "agreement_between_methods": "The three methods agree on the sign. They span 0.19 eV, or 13% of their mean size.", "parts_in_r²SCAN_eV": {"initial_state": -1.37, "screening": -0.09}, "alignment_and_images_included_in_r²SCAN_eV": -0.45, "reference_sites_in_r²SCAN": [{"neighbours": "4 Si at 2.56 Å"}]}, {"line": "Si 2p", "atom": "Si6", "which": "the Si whose bonds the defect changes most, or one of several such, which is on or near a site of its own, 2.6 Å from the nearest part of the defect", "neighbours_in_r²SCAN": "3 Si at 2.32 to 2.34 Å and 1 Sb at 2.56 Å", "against": "the line of Si in the perfect crystal", "shift_eV": {"r²SCAN": -0.3, "HSE06": -0.31, "PBEsol": -0.27}, "agreement_between_methods": "The three methods agree on the sign. They span 0.04 eV, or 14% of their mean size.", "parts_in_r²SCAN_eV": {"initial_state": -0.19, "screening": -0.11}, "alignment_and_images_included_in_r²SCAN_eV": -0.21, "reference_sites_in_r²SCAN": [{"neighbours": "4 Si at 2.36 Å"}]}], "structure_in_r²SCAN": {"shape": "One C lies 0.74 Å from a 4-fold site of Si, with 3 Si at 1.87 to 1.89 Å. One Sb lies on a 4-fold site of Si, with 3 Si at 2.56 to 2.57 Å and 1 C at 2.94 Å. Those two atoms are 2.94 Å apart.", "largest_force_eV_per_Å": 0.03, "triplet_above_the_closed_shell_at_this_structure_and_k_point_eV": 0.39, "nearest_and_most_shifted_atoms": {"columns": "atom, x, y and z (Å from the defect's middle), and initial-state shift (eV; C 1s, Sb 3d and Si 2p) from its own site in the perfect crystal, or for one of the defect's own atoms from its reference", "rows": ["C1 0.870 -0.835 0.836 -1.73", "Sb2 -0.870 0.835 -0.836 -1.37", "Si3 1.698 0.619 1.681 +0.00", "Si4 1.698 -1.680 -0.618 +0.00", "Si5 -0.602 -1.674 1.674 +0.03", "Si6 -2.417 -0.437 -2.426 -0.19", "Si7 -2.416 2.425 0.437 -0.19", "Si8 0.445 2.398 -2.398 -0.13", "Si9 3.165 -0.445 3.157 -0.44", "Si10 3.165 -3.156 0.446 -0.43", "Si11 0.459 -3.150 3.150 -0.41", "Si12 3.053 2.189 0.428 -0.19", "Si13 3.053 -0.427 -2.188 -0.19", "Si14 0.435 2.191 3.028 -0.18", "Si15 0.435 -3.028 -2.190 -0.18", "Si16 -2.171 -0.416 3.028 -0.17", "Si17 4.527 -1.802 1.802 -0.32", "Si18 1.812 -1.801 4.521 -0.31", "Si19 1.812 -4.521 1.802 -0.31", "Si20 4.501 0.943 -0.942 -0.29", "Si21 -0.927 0.944 4.485 -0.29"]}, "references": {"C_Si(0)": "One C lies on a 4-fold site of Si, with 4 Si at 2.01 to 2.02 Å.", "Sb_Si(+1)": "One Sb lies on a 4-fold site of Si, with 4 Si at 2.56 Å."}, "primitive_cell_Å": ["0.0000 2.7221 -2.7221", "-2.7221 -2.7221 0.0000", "0.0000 2.7221 2.7221"], "supercell_matrix": [[-3, -6, -3], [-3, 0, 3], [-3, 0, -3]], "nearest_image_Å": 16.3}, "run_times": ["r²SCAN relaxation in VASP, with core levels and a triplet's single point, 2 runs (216 atoms): 1,503 to 2,718 s each on 16 vCPUs (AMD EPYC).", "r²SCAN relaxation of the perfect cell in VASP, with core levels and Bader charges (216 atoms): 645 s on 16 vCPUs (AMD EPYC).", "r²SCAN relaxation in VASP, with core levels, a triplet's single point and Bader charges (216 atoms): 1,351 s on 16 vCPUs (AMD EPYC).", "r²SCAN single point in VASP, and its Bader charges in critic2 (216 atoms): 600 s on 16 vCPUs (AMD EPYC).", "r²SCAN single points without a core hole and with each, in VASP, from a semilocal warm-up, 4 runs (216 atoms): 929 to 1,820 s each on 16 vCPUs (AMD EPYC, Intel Xeon).", "HSE06 single point without a core hole, in VASP, from a semilocal warm-up, 4 runs (216 atoms): 1,360 to 2,615 s each on 16 vCPUs (AMD EPYC).", "HSE06 single point with a core hole, in VASP, from a semilocal warm-up, 6 runs (216 atoms): 1,426 to 2,964 s each on 16 vCPUs (AMD EPYC, Intel Xeon).", "PBEsol single points without a core hole and with each, in VASP, from a semilocal warm-up, 4 runs (216 atoms): 415 to 1,290 s each on 16 vCPUs (AMD EPYC).", "PBEsol single point without a core hole, in VASP, from a semilocal warm-up (216 atoms): 205 s on 16 vCPUs (AMD EPYC)."]}